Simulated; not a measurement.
{"formula": "V5RhGe2", "space_group": "P-4m2", "property": "electric field gradients and quadrupole couplings", "method": {"name": "r²SCAN", "program": "dft", "known_error": "In our tests on 74 crystals, 83 quadrupole couplings of various elements lay typically 10% from the measured ones, and within 25% four times in five, though small ones can be far off."}, "notes": ["The gradients are for atoms at rest. Vzz is the tensor's principal value of largest size. A coupling is the size of eQVzz/h, for the isotope's tabulated quadrupole moment Q (Stone, IAEA, INDC(NDS)-0833, 2021). A site's number counts its element's sites in the structure's order."], "caution": "Some of these results are doubtful; see the notes after them.", "values": {"sites": {"V1": {"Vzz_1e21_V_per_m2": 0.9, "asymmetry": 0.0, "Vzz_axis": "along c (towards a neighbouring Rh)", "isotope": "51V", "quadrupole_coupling_size_MHz": 1.13, "highest_NQR_line_MHz": 0.241}, "V2": {"Vzz_1e21_V_per_m2": -1.48, "asymmetry": 0.53, "Vzz_axis": "at 49° to its shortest bond (to V)", "isotope": "51V", "quadrupole_coupling_size_MHz": 1.86, "highest_NQR_line_MHz": 0.387}, "Rh": {"Vzz_1e21_V_per_m2": 6.07, "asymmetry": 0.0}, "Ge": {"Vzz_1e21_V_per_m2": -4.03, "asymmetry": 0.66, "isotope": "73Ge", "quadrupole_coupling_size_MHz": 19.1, "highest_NQR_line_MHz": 3.06}}}, "structure": {"cell": {"a": 4.707, "c": 4.781}, "sites": [["V", "1a", 0, 0, 0], ["V", "4k", 0.2517, 0.5, 0.2464], ["Rh", "1d", 0, 0, 0.5], ["Ge", "2g", 0, 0.5, 0.7565]], "relaxed_in": "r²SCAN", "starting_structure": "a guess, made by putting other elements into another crystal's structure, and relaxing or resizing it with learned potentials"}, "ground_state": {"method": "r²SCAN", "program": "dft", "energy_above_hull_meV_per_atom": 0, "magnetic_order": "none"}, "notes_on_the_results": {"notes": ["By Löwdin's projections, V1's d orbitals hold 4.00 electrons, and dxy + dx²−y² − (dxz + dyz)/2 − dz² is +0.26, with z along the axis of Vzz; V2's d orbitals hold 4.06 electrons, and dxy + dx²−y² − (dxz + dyz)/2 − dz² is −0.08, with z along the axis of Vzz. These counts move charge from anions to cations, so they compare only between sites with like neighbours, and to about 0.03 electron. A positive imbalance makes Vzz more positive, but uneven p orbitals, which aren't counted, often outweigh it.", "At Rh and Ge, a coarser mesh of k-points may change the gradient by up to a quarter, or by 0.04 × 10²¹ V/m² where it is small."]}, "run_times": {"this_property": ["r²SCAN single point with electric field gradients (8 atoms, 3,718 k-points): 23 s on 16 vCPUs (AMD EPYC).", "r²SCAN single point with electric field gradients (8 atoms, 1,764 k-points): 43 s on 4 vCPUs (AMD EPYC).", "r²SCAN single point (8 atoms, 864 k-points): 33 s on 4 vCPUs (AMD EPYC).", "Together these used 11 vCPU-minutes."]}}